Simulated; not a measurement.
{"formula": "Ba3Pd4Sn2", "space_group": "C2/m", "property": "Mössbauer parameters", "of": {"nucleus": "119Sn"}, "method": {"name": "r²SCAN", "program": "dft", "known_error": "In our tests its isomer shifts missed 27 measured ones by 0.12 mm/s on average, and its splittings were typically a quarter off, and too large for tin(II)."}, "notes": ["The parameters are for atoms at rest. Velocities are for the γ ray of 23.87 keV. The splitting has the sign of eQVzz, for the excited level's tabulated quadrupole moment Q of −132 mb (Stone, IAEA, INDC(NDS)-0833, 2021).", "The isomer shift is against CaSnO₃ or SnO₂, from the density at the nucleus by a straight line that is fitted to the measured shifts of 27 sites. How well it ranks similar crystals hasn't been tested.", "Spin–orbit coupling is left out, which can move the gradients at and beside Sn. In our tests it moved some heavy elements' by next to nothing, and Bi's in Bi₂Se₃ by over half."], "values": {"sites": {"Sn": {"isomer_shift_mm_per_s": 1.76, "quadrupole_splitting_mm_per_s": -0.35, "Vzz_1e21_V_per_m2": 4.27, "asymmetry": 0.12, "Vzz_axis": "at 84° to its shortest bond (to Pd)"}}}, "structure": {"cell": {"a": 11.664, "b": 4.693, "c": 9.156, "beta": 101.25}, "sites": [["Ba", "2a", 0, 0, 0], ["Ba", "4i", 0.3751, 0, 0.6139], ["Pd", "4i", 0.0856, 0, 0.6408], ["Pd", "4i", 0.2594, 0, 0.9141], ["Sn", "4i", 0.321, 0, 0.2145]], "relaxed_in": "r²SCAN", "starting_structure": "a calculated one from the Alexandria database"}, "ground_state": {"method": "r²SCAN", "program": "dft", "energy_above_hull_meV_per_atom": 46, "magnetic_order": "none"}, "notes_on_the_results": {"notes": ["By Löwdin's projections, Sn's valence shell holds 1.36 s and 2.91 p electrons, of which the p orbital along the axis of Vzz holds 0.99 electrons, and the two across it 0.96 each on average. These counts move charge from anions to cations, so they compare only between sites with like neighbours, and to about 0.03 electron. In our tests an imbalance of under 0.2 electron followed the gradient poorly. In a few test crystals an s electron was worth about +3.6 mm/s of shift, and a p electron −0.4."]}, "run_times": {"this_property": ["r²SCAN single point with electric field gradients, 2 runs (9 atoms): 20 s (784 k-points) and 41 s (1,620 k-points) on 16 vCPUs (AMD EPYC).", "r²SCAN single point (9 atoms, 432 k-points): 21 s on 16 vCPUs (AMD EPYC).", "Together these used 22 vCPU-minutes."]}}